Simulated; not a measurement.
{"formula": "Lu4Zr3O12", "space_group": "P1", "property": "point defect", "of": {"defect": "Nb on Zr's site", "site": ["Zr", "1a", 0.3924, 0.6916, 0.8607]}, "method": {"name": "r²SCAN supercell at one k-point, searched from several starting structures in PBEsol, relaxed in VASP, given its energies by single points in our DFT code, corrected for its size, and set against HSE06's band edges", "program": "VASP 6.6.1 for the supercells' structures, with our DFT code for their energies, our DFT code for the band edges and the permittivity, and pydefect 0.10.1 for the correction", "known_error": "Twenty donors' levels were 0.15 eV from measured ones on average, but the seven deeper than 0.1 eV were 0.4 off and the worst 1.4; formation energies were 0.5 eV off for Schottky and Frenkel pairs, nearly all in halides, and a like calculation of neutral oxygen vacancies was 0.8 eV off. All those tests but the oxygen vacancies' had VASP's energies for the supercells, and not our DFT code's. The cells weren't relaxed again in our DFT code, which would usually change the energies only slightly. A capture's relaxation and emission peak are more sensitive to that."}, "notes": ["The remaining notes are on the crystal's structure and ground state.", "The gap in r²SCAN is typically 20 to 30% too narrow, by our tests."], "caution": "Some of these results are doubtful; see the notes after them.", "values": {"host_band_gap_eV": 5.95, "stable_charges": [1, 0, -1, -2, -3], "transition_levels": [{"charges": "+1/0", "above_valence_band_eV": 4.17, "below_conduction_band_eV": 1.78}, {"charges": "0/-1", "above_valence_band_eV": 5.0, "below_conduction_band_eV": 0.96}, {"charges": "-1/-2", "above_valence_band_eV": 5.3, "below_conduction_band_eV": 0.66}, {"charges": "-2/-3", "above_valence_band_eV": 5.36, "below_conduction_band_eV": 0.6}], "formation_energy_with_fermi_level_at_valence_band_top_eV": {"+1": -3.82, "0": 0.35, "-1": 5.34, "-2": 10.64, "-3": 16.0}, "formation_energy_with_fermi_level_in_mid_gap_eV": -0.85, "growth_for_these_energies": {"favours_the_defect": "most", "chemical_potentials_from_elements_at_0_K_eV": {"Nb": -0.13, "Zr": -2.71}, "in_equilibrium_with": ["solid Lu₂O₃ from the Materials Project", "solid NbO from the Materials Project", "solid LuNbO₄ from the Materials Project"]}, "unpaired_electrons": {"+1": 0, "0": 1, "-1": 2, "-2": 1, "-3": null}, "capture_of_a_carrier": {"charge_before": 0, "captures": "hole", "zero_phonon_line_eV": 4.17, "relaxation_energy_eV": null, "mean_phonon_energy_meV": null, "huang_rhys_factor": null, "classical_barrier_to_nonradiative_capture_eV": null, "emission_peak_if_radiative_eV": null, "emission_width_at_300_K_eV": null}}, "structure": {"cell": {"a": 6.299, "b": 6.316, "c": 6.323, "alpha": 99.11, "beta": 99.59, "gamma": 99.35}, "sites": [["Lu", "1a", 0, 0, 0], ["Lu", "1a", 0.0888, 0.5499, 0.2497], ["Lu", "1a", 0.5334, 0.2961, 0.1751], ["Lu", "1a", 0.7014, 0.8251, 0.469], ["Zr", "1a", 0.2505, 0.0791, 0.5487], ["Zr", "1a", 0.3924, 0.6916, 0.8607], ["Zr", "1a", 0.7807, 0.3843, 0.7216], ["O", "1a", 0.0733, 0.5954, 0.9026], ["O", "1a", 0.2138, 0.256, 0.2942], ["O", "1a", 0.3155, 0.7618, 0.544], ["O", "1a", 0.3358, 0.0069, 0.9359], ["O", "1a", 0.4482, 0.3698, 0.7642], ["O", "1a", 0.4697, 0.6304, 0.1752], ["O", "1a", 0.5707, 0.1211, 0.4586], ["O", "1a", 0.7136, 0.7542, 0.8036], ["O", "1a", 0.817, 0.5025, 0.442], ["O", "1a", 0.8163, 0.2733, 0.0268], ["O", "1a", 0.9744, 0.125, 0.6782], ["O", "1a", 0.9806, 0.8699, 0.2945]], "relaxed_in": "r²SCAN", "starting_structure": "a guess, made by putting other elements into another crystal's structure, and relaxing or resizing it with learned potentials"}, "ground_state": {"method": "r²SCAN", "program": "our DFT code", "energy_above_hull_meV_per_atom": 0, "magnetic_order": "none"}, "notes_on_the_results": {"notes": ["Charges from +1 to −3 were calculated, in a supercell of 76 atoms whose images lie 9.6 Å apart. There, at one mean-value k-point, away from Γ, VASP relaxed 23 defect structures with PBEsol, and then, with r²SCAN, the best at each charge that the defect held. A relaxation stops, often at its first step in the second functional, once it is predicted to gain under 4 meV more in the first or 8 meV in the second, and that gain is counted. One that runs out of steps may have up to 50 meV left. The size correction (after Kumagai and Oba) uses a static permittivity of 19 to 23 by axis. Of three sites it is on the one that is lowest at a charge of +1, by 0.32 and 0.35 eV in PBEsol. Its other charges were started only there, and on another site its levels may differ.", "Aligned by the mean electrostatic potential, HSE06's valence-band top lies 0.89 eV below r²SCAN's, and its conduction-band bottom 0.39 eV above r²SCAN's, whose gap is 4.67 eV with the supercell's settings. Unless it is said below, a deep level stays put while those edges move, so its depth changes by that edge's shift.", "The formation energies and levels are from single points in our DFT code with r²SCAN, at the same k-point, on the structures that VASP relaxed: the perfect cell's and the defect's at charges of +1, 0, −1, −2 and −3. The elements' energies are our DFT code's too, as the chemical potentials are. The structures, the spins, the orbitals that decide which states count and the relaxation that follows a capture are VASP's. So are r²SCAN's own gap and band edges above, and the energy by which the perfect crystal traps a carrier, which therefore compares only roughly with the energies here.", "At a charge of +1, it has 6 O at 1.97 to 2.07 Å, where Zr had 6 O at 2.07 to 2.13 Å. At a charge of 0, with one unpaired electron and 89% of the atoms' spin on one Nb, it has 6 O at 2.06 to 2.12 Å, where Zr had 6 O at 2.07 to 2.13 Å. At a charge of −1, with two unpaired electrons and 87% of the atoms' spin on one Nb, it has 6 O at 2.12 to 2.22 Å, where Zr had 6 O at 2.07 to 2.13 Å. At a charge of −2, with one unpaired electron and 82% of the atoms' spin on one Nb, it has 6 O at 2.08 to 2.35 Å, where Zr had 6 O at 2.07 to 2.13 Å, and lies 0.3 Å off the site. At a charge of −3, with two unpaired electrons and 84% of the atoms' spin on one Nb, it has 6 O at 2.17 to 2.37 Å, where Zr had 6 O at 2.07 to 2.13 Å, and lies 0.4 Å off the site.", "At a charge of 0 the defect can capture a hole from the valence-band top, which frees 4.17 eV. The energy that the atoms then give to phonons is too sensitive to the small forces that were left on the initial structure, so it isn't given, and nor is what follows from it. Any error in HSE06's gap passes into these energies. Transitions within Nb's own d or f shells weren't calculated.", "Where Nb has a partly filled d or f shell, its levels are less sure, since r²SCAN misplaces such a shell. The spin isn't settled, since with no unpaired electrons the charge of −3 lies only about 0.01 eV higher than with two.", "O₂ is taken as no richer than at 1000 K and 1 bar, and all else is at 0 K. With the Fermi level less than 3.82 eV above the valence-band top, or less than 0.63 eV below the conduction-band bottom, its energy is below zero, so it would form until it had pushed the Fermi level back.", "By this method, the last electron at a charge of −2 and −3 is bound hardly more deeply, if at all, than one that traps itself in the perfect crystal, which gains 0.72 eV with its self-interaction avoided. So it may belong or pass to the host, and those charges may not be stable. The charge −2 is stable by only 0.03 eV, which is within this method's error, so it may not be stable at all. Each charge's spin was chosen at a k-point that splits degenerate levels, and in PBEsol unless another came close there, so a higher one may be the true one. Only the nearest neighbours are listed, so longer bonds may be left out. HSE06 often makes so wide a gap too narrow, by a few tenths of an eV or, in the widest, by over 2 eV, so levels may lie further from one edge or both than is given, and one just inside the true gap may be missed. The edges' error also passes into the formation energies of charged states, and of those with a shallow or localised carrier.", "Another form of this crystal is 2 meV per atom lower, so this one may be unstable to a distortion that this supercell can't hold."]}, "run_times": {"this_property": ["Our DFT code, r²SCAN single point (19 atoms, 48 k-points): 23 s on 4 vCPUs (AMD EPYC).", "Our DFT code, HSE06 single point with band energies (19 atoms, 3×3×3 k-mesh, bands at 9 k-points): 3.9 min on 16 vCPUs (AMD EPYC).", "Our DFT code, r²SCAN single point with band energies (19 atoms, 100 k-points, bands at 4 k-points): 18 s on 16 vCPUs (AMD EPYC).", "Our DFT code, r²SCAN DFPT Γ-point phonons, permittivity and Born charges with their ground state (19 atoms, 48 k-points, further k-points of its own for the field's response): 88 s on 16 vCPUs (AMD EPYC).", "pydefect, finite-size charge corrections, 27 runs: 2 to 4 s each on 4 vCPUs (AMD EPYC), summing to 73 s.", "Our DFT code, r²SCAN single point, 6 runs (76 atoms, 1 k-point): from 28 s to 1.9 min (spin-polarised, charged cell) on 4 vCPUs (Intel Xeon), summing to 6.4 min.", "Its runs, timed or not, include those on the perfect crystal, and any on an element, but not those behind its hull of competing phases."]}}